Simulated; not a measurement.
{"formula": "Ag5MgSbO6", "space_group": "P-31c", "property": "spin–orbit splittings at the band edges", "method": {"name": "r²SCAN with spin–orbit coupling", "program": "dft", "known_error": "In our tests on 11 semiconductors with no atom heavier than tellurium, r²SCAN's split-off energies were typically 5% under the measured ones (in Carrier and Wei, arXiv:cond-mat/0403409), while its gaps are usually too narrow, and its spin splittings have had only one test against measurement (Sakano et al., arXiv:1205.3005)."}, "notes": ["The bands, and so the gap, were made self-consistent with spin–orbit coupling, with no atom moved.", "The crystal has an inversion, which with time reversal keeps every level twofold, so no band's spins are split.", "The remaining notes are on the crystal's structure and ground state.", "r²SCAN puts Cu's and Ag's filled d levels too high, so such a compound's gap is typically 0.8 to 1.5 eV too narrow, and can close."], "caution": "The crystal's structure or ground state is in some doubt; see the notes after the results.", "values": {"r²SCAN_gap_without_the_coupling_eV": 0.36, "r²SCAN_gap_with_the_coupling_eV": 0.36, "valence_top_at": "Γ", "conduction_bottom_at": "Γ", "valence_spin_splitting_meV": 0, "valence_spin_splitting_coefficient_α_eV_Å": 0, "conduction_spin_splitting_meV": 0, "conduction_spin_splitting_coefficient_α_eV_Å": 0}, "structure": {"cell": {"a": 5.649, "c": 12.541}, "sites": [["Ag", "4e", 0, 0, 0.1146], ["Ag", "6g", 0.5, 0, 0], ["Mg", "2c", "1/3", "2/3", 0.25], ["Sb", "2d", "2/3", "1/3", 0.25], ["O", "12i", 0.0147, 0.3981, 0.6615]], "relaxed_in": "r²SCAN", "starting_structure": "a guess, made by putting other elements into another crystal's structure, and relaxing or resizing it with learned potentials"}, "ground_state": {"method": "r²SCAN", "program": "dft", "energy_above_hull_meV_per_atom": 0, "magnetic_order": "none"}, "notes_on_the_results": {"notes": ["Without the coupling, neither edge is a threefold level that lies clear of the other bands, so no split-off energy is given.", "The remaining notes are on the crystal's structure and ground state.", "The ground state's band edges weren't searched for again with spin–orbit coupling, so its gap with that may be too wide."]}, "run_times": {"this_property": ["r²SCAN+SOC single point with band energies (26 atoms, 75 k-points, with a search for the band edges over many further k-points): 25 s on 16 vCPUs (AMD EPYC)."]}}